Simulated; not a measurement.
{"formula": "LiTaSiO5", "space_group": "P2_1/c", "property": "orbital make-up of the electronic states", "method": {"name": "r²SCAN, with Löwdin's projections of the states", "program": "our DFT code", "known_error": "In our tests on 61 crystals, our DFT code and VASP agreed within 0.05 eV on a centre and 1 point on a share nine times in ten, but another choice of orbitals often changes a share by 10 to 60% of itself, and typically moves a centre by 0.1 eV, or by 0.3 for an early metal's d and 0.7 for a metal's p."}, "notes": ["Our DFT code projects the states on free atoms' orbitals, made orthogonal by Löwdin's method, and our own script averages over energy, so counts and shares are approximate.", "A shell's centre is the mean energy of the middle 80% of its filled states, over all its element's atoms, and its marks are the means around their 10% and 90% points. Its count includes its share of the bonds, so a formally empty shell has one too.", "What a shell has below the lowest energy that is counted, as in the 2s bands of N, O and F, is left out, so its count can be short.", "Energies are from the valence-band top, and states are counted down to −12 eV. A shell may have gaps between its marks, so its centre is a mean and needn't be a level. Weight in a distant band can pull a mark far out, and the centre too.", "The shares of the highest filled and the lowest empty state are means over any states that are degenerate with them. Those within 0.3 eV can differ, since a flatter band nearby can outweigh that state.", "The rest of the states lies in shells that aren't named, such as most elements' outer s, or in no orbital, as between the atoms. Most metals' empty p shells aren't projected on, so their neighbours' counts and shares take in part of that weight.", "These states are calculated without spin–orbit coupling, which would split Ta 5d.", "The remaining notes are on the crystal's structure and ground state.", "In a wide-gap oxide of Ti, V, Nb, Ta, Mo or W, the gap in r²SCAN is typically 0 to 15% below the measured edge of absorption, by our tests."], "values": {"filled_shells": {"Ta 5d": {"electrons_per_atom": 2.3, "centre_eV": -3.78, "lower_mark_eV": -5.9, "upper_mark_eV": -1.8}, "Si 3p": {"electrons_per_atom": 0.8, "centre_eV": -4.12, "lower_mark_eV": -5.5, "upper_mark_eV": -1.7}, "O 2p": {"electrons_per_atom": 5.1, "centre_eV": -2.45, "lower_mark_eV": -5.3, "upper_mark_eV": -0.6}}, "shares_within_0.3_eV_of_the_valence_band_top_percent": {"O 2p": 98, "Ta 5d": 1, "the rest": 1}, "shares_within_0.3_eV_of_the_conduction_band_bottom_percent": {"Ta 5d": 80, "O 2p": 15, "Si 3p": 2, "the rest": 4}, "shares_of_the_highest_filled_state_percent": {"O 2p": 98, "Ta 5d": 1, "the rest": 1}, "shares_of_the_lowest_empty_state_percent": {"Ta 5d": 82, "O 2p": 12, "Si 3p": 3, "the rest": 3}}, "structure": {"cell": {"a": 7.445, "b": 7.885, "c": 7.471, "beta": 119.45}, "sites": [["Li", "4e", 0.2509, 0.0672, 0.3081], ["Ta", "4e", 0.2484, 0.7395, 0.5083], ["Si", "4e", 0.2495, 0.11, 0.741], ["O", "4e", 0.0573, 0.2425, 0.6466], ["O", "4e", 0.2357, 0.5119, 0.4092], ["O", "4e", 0.2512, 0.6719, 0.7526], ["O", "4e", 0.258, 0.5079, 0.0671], ["O", "4e", 0.4446, 0.2386, 0.8525]], "relaxed_in": "r²SCAN", "starting_structure": "a measured one from the Crystallography Open Database"}, "ground_state": {"method": "r²SCAN", "program": "our DFT code", "energy_above_hull_meV_per_atom": 0, "magnetic_order": "none"}, "run_times": {"this_property": ["Our DFT code, r²SCAN single point with density of states (32 atoms, 4×4×4 k-mesh, 567-point k-mesh for the density of states): 61 s on 16 vCPUs (AMD EPYC)."]}}